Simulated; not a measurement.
{"what": "The least recoil energy that knocks Cl off a surface, as in sputtering and in the ion step of plasma atomic layer etching", "surface": "α-quartz SiO₂(0001) with 9.7 geminal silanols per nm², then modified (OH replaced by Cl: 1 in the cell, or 0.7 per nm²)", "kick": "It's given to the Cl atom, along the outward normal.", "series": "Other records change the material, its ending, the modifier, its coverage, the kicked atoms or the angle.", "method": "Born–Oppenheimer molecular dynamics in plane-wave PAW DFT, with r²SCAN in VASP, a cutoff of 400 eV and no dipole correction. It has Γ alone, Gaussian smearing of 0.08 eV, whose free energy it follows, and the PAW files Cl, H, O and Si.", "search": "The kicked atoms are given one common velocity, and the rest start still, at 0 K. Velocity Verlet moves them on VASP's forces, with no thermostat and a time step that keeps each move under about 0.1 Å. As bonds stretch, the electrons are solved again from spin-polarised starts, and a lower state is taken. A trial near the threshold then goes back to about where that state became the lower. The energy that it still gains is added to the outward motion of the kicked atoms and their ligands. A trial ends once the leading atom has turned back, or has come clear, with whatever it carries, by 2.5 Å more than the covalent radii's sum and at least 4 Å, or by 0.8 Å less once it's over the whole slab and pulled by under 0.2 eV/Å. One that does neither in 1.6 ps or 700 steps, or that nears the slab's next image, counts as not leaving. One that is clear counts as leaving if it has energy to spare. That is its kinetic energy along the normal, less the binding that remains and the numerical drift of the total energy, of which a hot molecule, or one with atoms that weren't kicked, is charged only its rise's share. The binding comes from the slab and the fragment calculated apart, each neutral and as it stands. Kicks are tried until one that takes it off and one that doesn't lie within 6%. That assumes that a stronger kick never does less, which can fail where the atom runs into others or can take them with it. Where that seemed likely, a weaker kick was tried too.", "limits": "This is one site and one direction, and counts only the first flight. What leaves is taken to be neutral, and the electrons stay in their lowest state that was found. Their total spin is free to change, which a real flight may be too quick for, and would then cost more. There are no vibrations, which would spread the threshold, and no spin–orbit coupling, which would lower it for a heavy open-shell atom. It isn't the ion energy at which sputtering begins, since an ion passes on only part of its energy, and that has to be turned outwards.", "check_against_measurements": "Three thresholds in r²SCAN were checked against electron-beam damage. A threshold's largest part is the energy to free an atom, which was checked by 24 elements' cohesive energies, without zero-point or spin–orbit terms. In r²SCAN those are a mean of 0.36 eV (6%) off, and the differences between elements 0.51 eV (25%), of which 94% have the right sign. The three thresholds meet the marks that were set beforehand, and those differences miss theirs, of 20%. Neither check has a surface of this sort, so it's unchecked.", "slab": "ClH₂₇O₈₃Si₃₅, over 144 Å². The slab was cut from the bulk crystal, with five planes of Si. Its lowest layers are held at the bulk's places, and their cut bonds are capped with OH. Its top was annealed with the learned potential PET-MAD-S 1.6, and r²SCAN+rVV10 then chose among several forms. The modified layer is the lowest, in r²SCAN+rVV10 in our DFT code, of those that learned potentials proposed after 3,880 trial structures. A plasma leaves a layer that is less ordered, and often thicker. Its lattice is r²SCAN+rVV10's, from our DFT code. Its free atoms were relaxed in r²SCAN in VASP, to a largest force of 0.03 eV/Å.", "threshold_in_r²SCAN": {"eV": 6.12, "between_eV": [5.981, 6.31], "found": "where the spare energy vanishes, by interpolation", "the_Cl_leaves_just_above_it_as": "Cl", "ratio_to_the_frozen_removal_energy": 1.21}, "the_kicked_atoms": {"about": "In r²SCAN, before the kick. Bonds are judged by distance, up to 1.25 times the covalent radii's sum, but none is counted between a compound's cations, and only one for an H on a non-metal. Bader's charges scatter by about 0.1 e between like atoms.", "kicked_mass_Da": 35.5, "depth_of_the_Cl_under_the_highest_atom_Å": 0.0, "bonds_to_the_rest_Å": {"Cl–Si": [2.05]}, "Bader_charges_e": {"the_kicked_Cl": -0.74, "mean_of_the_atoms_that_hold_it": {"Si": 3.16}}, "the_slab's_gap_on_these_k_points_eV": 6.3}, "frozen_removal_energy": {"about": "The energy to take the kicked atoms far away with every atom frozen, theirs and the slab's, as single points on the r²SCAN structure. The slab and the free atoms are each neutral, and each the lowest that a few starting spins led to. The other methods start from r²SCAN's electronic states, and only rVV10 has long-range dispersion. Nothing relaxes, so it's more than a desorption energy.", "eV": {"r²SCAN": 5.06, "r²SCAN+rVV10": 5.18, "PBEsol": 5.33, "RPBE": 4.69, "HSE06": 5.04}, "the_methods": "agree that it costs energy", "spread_eV": 0.64, "spread_%_of_r²SCAN's": 12.7, "moments_in_r²SCAN_μB": {"free Cl": 1, "the slab that is left": 1.0}}, "trials_in_r²SCAN": [{"kick_eV": 5.981, "outcome": "Cl comes clear, but would fall back", "after_fs": 117, "steps_calculated": 78, "highest_rise_Å": 3.32, "kinetic_energy_along_the_normal_eV": 0.38, "binding_that_remains_eV": 0.4, "spare_eV": -0.09, "gained_by_changes_of_spin_state_eV": 0.01, "drift_of_the_total_energy_%_of_the_kick": 1.2}, {"kick_eV": 6.31, "outcome": "Cl leaves", "after_fs": 97, "steps_calculated": 65, "highest_rise_Å": 3.27, "kinetic_energy_along_the_normal_eV": 0.76, "binding_that_remains_eV": 0.57, "spare_eV": 0.12, "gained_by_changes_of_spin_state_eV": 0.02, "drift_of_the_total_energy_%_of_the_kick": 1.1}, {"kick_eV": 6.657, "outcome": "Cl leaves", "after_fs": 85, "steps_calculated": 57, "highest_rise_Å": 3.22, "kinetic_energy_along_the_normal_eV": 1.17, "binding_that_remains_eV": 0.7, "spare_eV": 0.41, "gained_by_changes_of_spin_state_eV": 0.03, "drift_of_the_total_energy_%_of_the_kick": 1.0}, {"kick_eV": 7.39, "outcome": "Cl leaves", "after_fs": 72, "steps_calculated": 48, "highest_rise_Å": 3.16, "kinetic_energy_along_the_normal_eV": 2.02, "binding_that_remains_eV": 0.78, "spare_eV": 1.17, "gained_by_changes_of_spin_state_eV": 0.01, "drift_of_the_total_energy_%_of_the_kick": 0.9}], "the_slowest_flight_that_left": {"about": "In r²SCAN, after the kick of 6.31 eV. The rise, the kinetic energy and the pull are along the normal, for the centre of mass of the kicked atoms with any ligands that hung on them, less any that have broken away. Their moment is that within the PAW spheres, which hold only part of it.", "columns": ["fs", "rise_Å", "kinetic_energy_eV", "the_cell's_potential_energy_eV", "pull_back_eV_per_Å", "moment_μB"], "rows": [[8.8, 0.5, 5.41, 0.87, 2.77, 0.0], [19.3, 1.03, 3.9, 2.22, 2.8, 0.0], [31.3, 1.53, 2.62, 3.35, 2.28, 0.0], [46.3, 2.03, 1.69, 4.16, 1.37, 0.31], [64.3, 2.53, 1.16, 4.72, 0.81, 0.35], [85.3, 3.02, 0.86, 5.1, 0.46, 0.4]], "hardest_pull_eV_per_Å": 2.93, "at_a_rise_of_Å": 0.81, "as_Cl_comes_clear": {"angle_from_the_normal_deg": 24, "kinetic_energy_of_its_sideways_motion_eV": 0.15, "kinetic_energy_of_the_slab_eV": 0.25, "largest_move_of_an_atom_of_the_slab_Å": 0.6}}, "least_energy_of_a_particle_that_could_give_the_kick": {"about": "By the kinematics of one elastic head-on collision, from the r²SCAN threshold. They hold only for one direct hit from behind the atom, as by an electron that has crossed a thin foil, and aren't thresholds for a plasma's ions.", "an_ion_eV": {"He": 16.8, "Ne": 6.62, "Ar": 6.14, "Kr": 7.32, "Xe": 9.14}, "an_electron_keV": 90.8}, "tests_of_the_method": {"The frozen removal energy in r²SCAN on a shifted 2×2 mesh": {"eV": 5.07, "difference_eV": 0.0, "difference_%": 0.0}}, "structure": {"about": "In Å, with atoms counted from 0.", "cell": [[12.878, 0.0, 0.0], [-6.439, 11.153, 0.0], [0.0, 0.0, 23.9]], "symbols": ["Si", "Si", "Si", "Si", "Si", "Si", "Si", "O", "O", "O", "O", "O", "O", "O", "O", "O", "O", "O", "O", "O", "O", "Si", "Si", "Si", "Si", "Si", "Si", "Si", "O", "O", "O", "O", "O", "O", "O", "O", "O", "O", "O", "O", "O", "O", "H", "H", "H", "H", "H", "H", "H", "H", "H", "H", "H", "H", "H", "H", "O", "O", "O", "O", "O", "O", "O", "O", "O", "O", "O", "O", "O", "O", "Si", "Si", "Si", "Si", "Si", "Si", "Si", "O", "O", "O", "O", "O", "O", "O", "O", "O", "O", "O", "O", "O", "O", "Si", "Si", "Si", "Si", "Si", "Si", "Si", "O", "O", "O", "O", "O", "O", "O", "O", "O", "O", "O", "O", "O", "O", "Si", "Si", "Si", "Si", "Si", "Si", "Si", "O", "O", "O", "O", "O", "O", "H", "H", "H", "O", "O", "O", "O", "O", "O", "O", "H", "H", "H", "Cl", "H", "H", "H", "H", "H", "H", "H"], "positions": [[-0.493, 2.562, 3.098], [-1.413, 7.342, 3.098], [4.106, 0.968, 3.098], [3.186, 5.748, 3.098], [2.267, 10.528, 3.098], [7.786, 4.155, 3.098], [6.866, 8.935, 3.098], [0.478, 3.7, 3.697], [-0.442, 8.48, 3.697], [5.077, 2.107, 3.697], [4.157, 6.887, 3.697], [9.677, 0.514, 3.697], [8.757, 5.293, 3.697], [-5.042, 10.073, 3.697], [-2.709, 11.097, 4.291], [2.81, 4.724, 4.291], [1.891, 9.504, 4.291], [7.41, 3.131, 4.291], [6.49, 7.911, 4.291], [-0.869, 1.538, 4.291], [-1.789, 6.317, 4.291], [-3.974, 10.299, 4.89], [1.545, 3.926, 4.89], [0.625, 8.706, 4.89], [6.144, 2.333, 4.89], [5.224, 7.113, 4.89], [10.744, 0.739, 4.89], [-3.054, 5.519, 4.89], [0.299, 1.628, 2.0], [-0.621, 6.408, 2.0], [4.898, 0.035, 2.0], [3.978, 4.815, 2.0], [3.058, 9.595, 2.0], [8.578, 3.222, 2.0], [7.658, 8.001, 2.0], [-1.658, 3.46, 2.441], [-2.578, 8.24, 2.441], [2.942, 1.867, 2.441], [2.022, 6.647, 2.441], [7.541, 0.274, 2.441], [6.621, 5.054, 2.441], [5.701, 9.833, 2.441], [0.004, 0.703, 2.009], [-0.916, 5.483, 2.009], [-1.836, 10.263, 2.009], [3.683, 3.89, 2.009], [2.764, 8.669, 2.009], [8.283, 2.296, 2.009], [7.363, 7.076, 2.009], [10.314, 3.192, 2.192], [-3.484, 7.972, 2.192], [2.035, 1.599, 2.192], [1.115, 6.379, 2.192], [6.634, 0.006, 2.192], [5.714, 4.786, 2.192], [4.794, 9.565, 2.192], [2.007, 2.512, 5.506], [1.109, 7.301, 5.511], [6.614, 0.93, 5.528], [5.685, 5.703, 5.515], [4.769, 10.482, 5.518], [10.296, 4.104, 5.491], [-3.515, 8.881, 5.5], [-4.648, 11.138, 6.095], [0.886, 4.778, 6.098], [-0.055, 9.551, 6.086], [5.461, 3.186, 6.089], [4.549, 7.956, 6.094], [10.072, 1.582, 6.093], [9.135, 6.354, 6.089], [1.756, 1.471, 6.718], [0.857, 6.264, 6.725], [-0.087, 11.029, 6.729], [5.442, 4.666, 6.732], [4.504, 9.438, 6.724], [10.043, 3.07, 6.705], [-3.78, 7.841, 6.708], [0.311, 1.666, 7.412], [-0.588, 6.477, 7.413], [4.903, 0.075, 7.412], [4.029, 4.894, 7.481], [3.062, 9.633, 7.421], [8.606, 3.269, 7.406], [7.656, 8.05, 7.405], [2.905, 1.694, 7.832], [2.005, 6.487, 7.845], [7.492, 0.076, 7.859], [6.612, 4.885, 7.827], [5.644, 9.648, 7.855], [-1.678, 3.308, 7.807], [-2.638, 8.052, 7.826], [-0.405, 2.617, 8.506], [-1.332, 7.405, 8.51], [4.184, 1.001, 8.525], [3.267, 5.808, 8.58], [2.33, 10.53, 8.553], [7.888, 4.194, 8.521], [6.942, 8.973, 8.523], [0.671, 3.685, 9.043], [-0.326, 8.546, 9.027], [5.253, 2.081, 9.062], [4.309, 6.903, 9.171], [9.826, 0.471, 9.094], [8.951, 5.274, 9.064], [-4.888, 10.064, 9.067], [3.712, 0.174, 9.829], [2.781, 4.968, 9.867], [1.876, 9.674, 9.844], [7.425, 3.335, 9.809], [6.505, 8.122, 9.834], [-0.904, 1.803, 9.809], [-1.771, 6.557, 9.816], [-3.969, 10.435, 10.352], [1.551, 4.043, 10.362], [0.585, 8.831, 10.347], [6.188, 2.439, 10.334], [5.366, 7.123, 10.372], [10.742, 0.915, 10.347], [-3.003, 5.658, 10.34], [1.557, 0.203, 11.352], [0.582, 4.886, 11.369], [-0.29, 9.823, 11.324], [5.283, 3.362, 11.346], [9.813, 1.816, 11.347], [8.956, 6.563, 11.348], [-0.375, 4.68, 11.346], [4.319, 3.198, 11.352], [8.852, 1.627, 11.34], [2.32, 2.806, 11.07], [1.154, 7.538, 11.084], [6.931, 1.212, 11.075], [6.174, 5.84, 10.921], [5.101, 10.872, 11.108], [-2.266, 4.415, 11.073], [-3.237, 9.199, 11.091], [1.93, 1.929, 11.273], [0.773, 6.652, 11.236], [4.671, 10.08, 11.466], [4.386, 7.95, 11.97], [8.006, 6.33, 11.358], [-1.245, 9.628, 11.382], [9.264, 8.31, 11.269], [10.202, 3.544, 11.267], [5.751, 4.99, 11.197], [6.546, 0.319, 11.249], [0.595, 0.03, 11.361]], "held_atoms": [0, 1, 2, 3, 4, 5, 6, 7, 8, 9, 10, 11, 12, 13, 14, 15, 16, 17, 18, 19, 20, 21, 22, 23, 24, 25, 26, 27, 28, 29, 30, 31, 32, 33, 34, 35, 36, 37, 38, 39, 40, 41, 42, 43, 44, 45, 46, 47, 48, 49, 50, 51, 52, 53, 54, 55], "kicked_atoms": [138], "direction_of_the_kick": [0, 0, 1], "moves_of_over_0.2_Å_by_the_end_of_the_trial_at_6.31_eV": {"O 80": [0.17, 0.28, 0.2], "O 83": [-0.01, -0.13, 0.22], "O 101": [-0.22, 0.15, 0.36], "Si 116": [-0.11, 0.09, 0.26], "O 131": [-0.22, 0.18, 0.52], "O 132": [-0.17, -0.07, 0.14], "H 137": [-0.23, 0.25, 0.46], "Cl 138": [0.66, -0.26, 3.27], "H 139": [0.14, 0.01, 0.32], "H 143": [-0.16, 0.11, 0.36], "H 145": [0.07, -0.07, 0.24]}}, "run_times": ["r²SCAN relaxation in VASP (146 atoms): 950 s on 32 vCPUs (AMD EPYC).", "single point in VASP (r²SCAN), 8 runs (145 to 146 atoms): 171 to 455 s each on 32 vCPUs (AMD EPYC).", "single points of a free atom or molecule in VASP, in several spin states (r²SCAN) (1 atoms): 31 s on 16 vCPUs (AMD EPYC).", "a leg of a r²SCAN trajectory in VASP, 6 runs (146 atoms): 709 to 4,596 s each on 32 vCPUs (AMD EPYC, Intel Xeon).", "single points in VASP (r²SCAN, r²SCAN+rVV10, PBEsol, RPBE), 2 runs (145 to 146 atoms): 178 to 290 s each on 32 vCPUs (AMD EPYC).", "single points of a free atom or molecule in VASP, in several spin states (r²SCAN, r²SCAN+rVV10, PBEsol, RPBE) (1 atoms): 41 s on 16 vCPUs (AMD EPYC).", "r²SCAN single point in VASP, with Bader's charges by critic2 (146 atoms): 96 s on 32 vCPUs (Intel Xeon).", "single points in VASP (r²SCAN, HSE06), 2 runs (145 to 146 atoms): 701 to 1,445 s each on 32 vCPUs (AMD EPYC, Intel Xeon).", "single points of a free atom or molecule in VASP, in several spin states (r²SCAN, HSE06) (1 atoms): 42 s on 16 vCPUs (Intel Xeon)."]}